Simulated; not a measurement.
{"formula": "Cu2InO4", "space_group": "I4_1/a", "property": "infrared spectrum", "method": {"name": "r²SCAN, from the harmonic vibrations at Γ and the Born charges, with those charges from Berry phases, and with the electronic permittivity in PBEsol+U (U = 7 eV on Cu)", "program": "dft", "known_error": "In our tests of r²SCAN on 200 measured infrared and Raman lines of 41 crystals, half of the frequencies were within 1.6% and nine in ten within 7%, soft ones worst, but no intensity was compared with a measurement; none of those tests was on a magnet."}, "notes": ["By symmetry, the optical modes are 3Ag + 4Bg + 4Eg, seen in Raman spectra alone; 6Au + 6Eu, seen in infrared spectra alone; and 6Bu, seen in neither.", "Only a few kinds of bond are examined in naming a mode's motion, so it may also stretch others.", "The magnetic order has less symmetry than the atoms, and the modes are averaged over its domains, so any splitting that it causes is left out.", "The lines are at their harmonic, transverse frequencies. Stability away from Γ wasn't calculated. Intensities are areas, averaged over directions and for a mole of the formula as it's written. A relative one has the largest as 100, and is null where symmetry forbids the line. Brackets give the direction of the field that is absorbed. Only the main shares of the kinetic energy are given.", "The remaining notes are on the crystal's structure and ground state.", "r²SCAN can choose the wrong magnetic order, or give one to a crystal that really has none."], "caution": "Some of these results are doubtful; see the notes after them.", "values": {"infrared_active_lines": 12, "strongest_line_cm-1": 497, "its_intensity_km_per_mol": 1041, "total_intensity_km_per_mol": 2988, "highest_polar_longitudinal_frequency_cm-1": 639, "lines": [{"frequency_cm-1": 121, "symmetry": "Au (∥ c)", "relative_intensity": 14, "raman_active": false, "kinetic_energy": "In 58%, Cu 32%"}, {"frequency_cm-1": 143, "symmetry": "Bg", "relative_intensity": null, "raman_active": true, "kinetic_energy": "In 99%"}, {"frequency_cm-1": 164, "symmetry": "Eu (⊥ c)", "relative_intensity": 6, "raman_active": false, "kinetic_energy": "Cu 62%, In 36%"}, {"frequency_cm-1": 167, "symmetry": "Eg", "relative_intensity": null, "raman_active": true, "kinetic_energy": "In 97%"}, {"frequency_cm-1": 181, "symmetry": "Bu", "relative_intensity": null, "raman_active": false, "kinetic_energy": "Cu 86%"}, {"frequency_cm-1": 184, "symmetry": "Au (∥ c)", "relative_intensity": 0, "raman_active": false, "kinetic_energy": "Cu 57%, O 43%"}, {"frequency_cm-1": 193, "symmetry": "Au (∥ c)", "relative_intensity": 1, "raman_active": false, "kinetic_energy": "Cu 93%"}, {"frequency_cm-1": 205, "symmetry": "Eu (⊥ c)", "relative_intensity": 7, "raman_active": false, "kinetic_energy": "Cu 77%, O 15%"}, {"frequency_cm-1": 216, "symmetry": "Bu", "relative_intensity": null, "raman_active": false, "kinetic_energy": "Cu 84%, O 16%"}, {"frequency_cm-1": 256, "symmetry": "Eu (⊥ c)", "relative_intensity": 19, "raman_active": false, "kinetic_energy": "Cu 61%, O 24%"}, {"frequency_cm-1": 271, "symmetry": "Ag", "relative_intensity": null, "raman_active": true, "kinetic_energy": "O 100%"}, {"frequency_cm-1": 311, "symmetry": "Bu", "relative_intensity": null, "raman_active": false, "kinetic_energy": "Cu 87%"}, {"frequency_cm-1": 332, "symmetry": "Eg", "relative_intensity": null, "raman_active": true, "kinetic_energy": "O 97%"}, {"frequency_cm-1": 341, "symmetry": "Bg", "relative_intensity": null, "raman_active": true, "kinetic_energy": "O 99%"}, {"frequency_cm-1": 388, "symmetry": "Eu (⊥ c)", "relative_intensity": 24, "raman_active": false, "kinetic_energy": "O 93%"}, {"frequency_cm-1": 425, "symmetry": "Au (∥ c)", "relative_intensity": 13, "raman_active": false, "kinetic_energy": "O 82%, Cu 17%"}, {"frequency_cm-1": 457, "symmetry": "Bu", "relative_intensity": null, "raman_active": false, "kinetic_energy": "O 90%"}, {"frequency_cm-1": 475, "symmetry": "Eg", "relative_intensity": null, "raman_active": true, "kinetic_energy": "O 100%", "motion": "stretches Cu–O"}, {"frequency_cm-1": 490, "symmetry": "Bg", "relative_intensity": null, "raman_active": true, "kinetic_energy": "O 100%", "motion": "stretches Cu–O"}, {"frequency_cm-1": 497, "symmetry": "Eu (⊥ c)", "relative_intensity": 100, "raman_active": false, "kinetic_energy": "O 62%, Cu 38%", "motion": "stretches Cu–O"}, {"frequency_cm-1": 499, "symmetry": "Ag", "relative_intensity": null, "raman_active": true, "kinetic_energy": "O 100%", "motion": "stretches Cu–O"}, {"frequency_cm-1": 503, "symmetry": "Au (∥ c)", "relative_intensity": 29, "raman_active": false, "kinetic_energy": "O 61%, Cu 39%", "motion": "stretches Cu–O"}, {"frequency_cm-1": 515, "symmetry": "Bu", "relative_intensity": null, "raman_active": false, "kinetic_energy": "O 77%, Cu 23%", "motion": "stretches Cu–O"}, {"frequency_cm-1": 527, "symmetry": "Ag", "relative_intensity": null, "raman_active": true, "kinetic_energy": "O 100%", "motion": "stretches Cu–O"}, {"frequency_cm-1": 546, "symmetry": "Eg", "relative_intensity": null, "raman_active": true, "kinetic_energy": "O 100%", "motion": "stretches Cu–O"}, {"frequency_cm-1": 609, "symmetry": "Bg", "relative_intensity": null, "raman_active": true, "kinetic_energy": "O 100%", "motion": "stretches Cu–O"}, {"frequency_cm-1": 613, "symmetry": "Eu (⊥ c)", "relative_intensity": 31, "raman_active": false, "kinetic_energy": "O 83%, Cu 17%", "motion": "stretches Cu–O"}, {"frequency_cm-1": 620, "symmetry": "Au (∥ c)", "relative_intensity": 41, "raman_active": false, "kinetic_energy": "O 81%, Cu 19%", "motion": "stretches Cu–O"}, {"frequency_cm-1": 660, "symmetry": "Bu", "relative_intensity": null, "raman_active": false, "kinetic_energy": "O 90%", "motion": "stretches Cu–O"}]}, "structure": {"origin_choice": 2, "cell": {"a": 5.503, "c": 9.534}, "sites": [["Cu", "8c", 0, 0, 0], ["In", "4b", 0, 0.25, 0.625], ["O", "16f", 0.1556, 0.0484, 0.8257]], "relaxed_in": "r²SCAN", "starting_structure": "a calculated one, made by putting other elements into a structure from the Materials Project or the Crystallography Open Database and relaxing it with the learned potential PET-OMat"}, "ground_state": {"method": "r²SCAN", "program": "dft", "energy_above_hull_meV_per_atom": 2, "magnetic_order": "antiferromagnetic"}, "notes_on_the_results": {"notes": ["HSE06 gave no electronic permittivity. The response to a field didn't converge with the k-points of our usual mesh, and no finer one was run. So PBEsol stood in for HSE06, with a U of 7 eV on Cu. In our tests PBEsol+U's value was 8 to 34% above HSE06's in seven magnets, and 81% in one with a narrow gap, so it doesn't compare well with another crystal's in HSE06.", "The Born charges, as means over directions and each element's atoms, are 1.59 for Cu, 3.83 for In and −1.75 for O. A line's dipole needn't follow from the mean Born charges, since their principal values run from 0.77 to 2.25 for Cu and from −2.08 to −1.29 for O.", "The remaining notes are on the crystal's structure and ground state.", "In its magnetic order, a distortion strains the crystal by up to 1.8% and shifts atoms by up to 0.04 Å, which is averaged out in the structure that is given.", "Without a U, the gap in r²SCAN of a compound with moments on an open d shell can be several times too narrow."]}, "run_times": {"this_property": ["r²SCAN finite-difference Γ-point phonons with their ground state (14 atoms, 256 k-points, spin-polarised): 34 min on 16 vCPUs (AMD EPYC).", "r²SCAN single point with Berry-phase polarisation, 22 runs (14 atoms, 7×7×7 k-mesh, spin-polarised): 1.9 to 2.6 min each on 16 vCPUs (AMD EPYC), summing to 52 min.", "HSE06 single point (14 atoms, 60 k-points, spin-polarised): 42 s on 16 vCPUs (AMD EPYC).", "HSE06 DFPT permittivity and Born charges with their ground state (14 atoms, 60 k-points, spin-polarised): 24 min on 32 vCPUs (AMD EPYC).", "PBEsol+U single point, 4 runs (14 atoms, spin-polarised): from 7 s (32 k-points, light settings) to 17 s (75 k-points) on 4 vCPUs (AMD EPYC), summing to 49 s.", "PBEsol+U single point (14 atoms, 256 k-points, spin-polarised): 15 s on 16 vCPUs (AMD EPYC).", "PBEsol+U search for the lowest filling of the orbitals, 2 runs (14 atoms, 16 k-points, spin-polarised, light settings): 6 to 11 s each on 4 vCPUs (AMD EPYC).", "PBEsol+U single point with band energies, 3 runs (14 atoms, 256 k-points, spin-polarised): from 16 s (bands at 60 k-points) to 44 s (bands at 445 k-points) on 16 vCPUs (AMD EPYC), summing to 82 s.", "PBEsol+U DFPT permittivity and Born charges with their ground state (14 atoms, 256 k-points, 1,600-point k-mesh for the field's response in a reduced basis, spin-polarised): 8.8 min on 32 vCPUs (Intel Xeon).", "Together these used 41 vCPU-hours."]}}